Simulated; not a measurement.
{"formula": "Ba4PdP", "space_group": "C2/m", "property": "plasma frequency and Fermi velocity", "method": {"name": "r²SCAN+rVV10", "program": "The DFT code and BoltzTraP2 26.3.1", "known_error": "In our tests on 28 metals, its plasma frequencies missed the measured ones by 13% in the median and were mostly too high, most of all in the magnets Fe and FeSn, at 1.7 and 2.6 times the measured."}, "notes": ["BoltzTraP2 interpolated the bands from 531 irreducible k-points. The sums over the Fermi surface are at 300 K, without spin–orbit coupling. The plasma frequency is Drude's, unscreened. All electrons are taken to have one mean free path λ, which isn't calculated. Correlations that make electrons heavier are left out.", "These are the figures of the magnetic order that is given, and can change much with that order."], "caution": "The crystal's structure or ground state is in some doubt; see the notes after the results.", "structure": {"cell": {"a": 17.254, "b": 4.586, "c": 8.042, "beta": 115.85}, "sites": [["Ba", "4i", 0.109, 0, 0.7726], ["Ba", "4i", 0.3879, 0, 0.7204], ["Pd", "2a", 0, 0, 0], ["P", "2d", 0, 0.5, 0.5]], "relaxed_in": "r²SCAN+rVV10", "starting_structure": "a calculated one from the Alexandria database"}, "values": {"plasma_frequency_eV": 1.66, "rms_fermi_velocity_1e5_m_per_s": 3.03, "resistivity_times_mean_free_path_1e-16_ohm_m2": 58.2, "lowest_plasma_frequency_eV": 1.47, "highest_plasma_frequency_eV": 1.78, "resistivity_times_mean_free_path_along_best_axis_1e-16_ohm_m2": 48.4, "resistivity_times_mean_free_path_along_worst_axis_1e-16_ohm_m2": 72.9, "spin_polarisation_of_current_percent": 9}, "ground_state": {"method": "r²SCAN+rVV10", "program": "dft", "energy_above_hull_meV_per_atom": 57, "magnetic_order": "ferromagnetic", "kind_of_order_is_decided_in_this_method": false}, "notes_on_the_results": {"notes": ["The plasma frequency is 1.78 eV along b, 1.70 at 6° from the normal to the bc plane and 1.47 at 6° from c, with a root mean square of 1.66.", "The resistivity times λ is 48.4 × 10⁻¹⁶ Ω m² along b, 58.2 at 9° from the normal to the bc plane and 72.9 at 9° from c, with a harmonic mean of 58.2.", "The mean plasma frequency is 1.22 eV for the majority spin and 1.12 eV for the minority spin, which add in squares. In these sums the two spins have 0.37 and 0.18 states per eV and atom, with root-mean-square velocities of 2.72 and 3.58 × 10⁵ m/s. With one relaxation time, the current's spin polarisation is 9%, in favour of the majority spin.", "The remaining notes are on the crystal's structure and ground state.", "The magnetic order is undecided, since no order with opposed spins was tried. DFT often gives a metal weak moments that the real one lacks, so this one's may not be real."]}, "run_times": {"this_property": ["r²SCAN+rVV10 single point with band energies, 5 runs (6 atoms, 384 k-points, spin-polarised): from 37 s (bands at 218 k-points) to 65 s (bands at 531 k-points) on 16 vCPUs (Intel Xeon), summing to 3.9 min.", "BoltzTraP2, band interpolation and Boltzmann transport, 3 runs (6 atoms, 7 bands): from 3 s (85 irreducible k-points) to 4 s (218 irreducible k-points) on 4 vCPUs, summing to 10 s.", "Together these used 63 vCPU-minutes."]}}